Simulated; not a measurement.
{"formula": "GeO2N", "space_group": "Pm", "property": "Pockels effect", "method": {"name": "r²SCAN perturbation theory for χ⁽²⁾, the Raman tensors and the Born charges, and r²SCAN+rVV10 finite displacements for the vibrations at Γ, in a clamped cell at 0 K and at low optical frequency", "program": "The DFT code, with our own scripts for combining those by Veithen, Gonze and Ghosez's formula", "known_error": "In our tests on ten bulk crystals with gaps over 1.5 eV in r²SCAN, a main entry was typically 16% from the measured one and 0.6 to 1.3 times it, but three or four times off against films of AlN and GaN, and other entries were rougher."}, "notes": ["r is in Voigt's notation, with x along a, y along b and z normal to both. Symmetry gives the entries that aren't listed, and all change sign in the inverted crystal.", "Each largest value is over all polarisations of the light and directions of the field. The field's sense, which isn't given, is the one that makes r positive, and its parts' signs follow that.", "A field E changes the refractive index n by −n³rE/2.", "The electrons' and the ions' parts are given for the six largest entries only.", "The remaining notes are on the crystal's structure and ground state.", "The gap in r²SCAN+rVV10 is typically 20 to 30% too narrow, by our tests."], "structure": {"cell": {"a": 4.896, "b": 2.972, "c": 8.047, "beta": 104.69}, "sites": [["Ge", "1a", 0, 0, 0], ["Ge", "1a", 0.3954, 0, 0.748], ["O", "1a", 0.0652, 0, 0.7953], ["O", "1a", 0.6303, 0, 0.9533], ["O", "1b", 0.1224, 0.5, 0.1113], ["O", "1b", 0.4326, 0.5, 0.6385], ["N", "1a", 0.6485, 0, 0.3488], ["N", "1a", 0.8746, 0, 0.4114]], "relaxed_in": "r²SCAN+rVV10", "starting_structure": "a calculated one from the Alexandria database"}, "values": {"largest_r_pm_per_V": 1.16, "largest_n3r_pm_per_V": 5.02, "largest_n3r_over_the_permittivity_along_the_field_pm_per_V": 1.18, "of_the_largest_r": {"light_polarised": "along a", "field": "at θ = 73° from z and φ = 180° from x", "electrons_part_pm_per_V": 0.76, "ions_part_pm_per_V": 0.4, "clamped_permittivity_along_the_field": 4.67, "vibrations_that_give_most": [{"frequency_cm-1": 294, "part_pm_per_V": 1.46, "kinetic_energy": "63% on O and 37% on Ge"}, {"frequency_cm-1": 479, "part_pm_per_V": -1.25, "kinetic_energy": "89% on O and 11% on Ge"}, {"frequency_cm-1": 100, "part_pm_per_V": 0.44, "kinetic_energy": "91% on N"}]}, "of_the_largest_n3r_over_the_permittivity": {"light_polarised": "at θ = 88° from z and φ = 180° from x", "field": "at θ = 44° from z and φ = 180° from x", "refractive_index": 1.628, "r_pm_per_V": 1.02, "electrons_part_pm_per_V": 0.53, "ions_part_pm_per_V": 0.49, "clamped_permittivity_along_the_field": 3.73, "vibrations_that_give_most": [{"frequency_cm-1": 294, "part_pm_per_V": 1.04, "kinetic_energy": "63% on O and 37% on Ge"}, {"frequency_cm-1": 479, "part_pm_per_V": -0.9, "kinetic_energy": "89% on O and 11% on Ge"}]}, "r_pm_per_V": {"r11": 1.11, "r31": -0.93, "r33": 0.59, "r62": -0.57, "r13": -0.34, "r21": -0.21, "r53": 0.15, "r23": -0.07, "r42": -0.03, "r51": -0.02}, "electrons_parts_pm_per_V": {"r11": 0.81, "r31": -0.1, "r33": -0.05, "r62": -0.2, "r13": 0.03, "r21": -0.19}, "ions_parts_pm_per_V": {"r11": 0.3, "r31": -0.84, "r33": 0.64, "r62": -0.37, "r13": -0.36, "r21": -0.02}, "refractive_indices_for_light_polarised": {"at θ = 8° from z and φ = 180° from x": 1.519, "at θ = 82° from z and φ = 0° from x": 1.632, "along b": 1.666}}, "ground_state": {"method": "r²SCAN+rVV10", "program": "dft", "energy_above_hull_meV_per_atom": 147, "magnetic_order": "none"}, "notes_on_the_results": {"notes": ["The electrons' response keeps r²SCAN's own gap, which is about 4.2 eV on its k-mesh, though a mesh can miss the band edges. The cell is clamped, as above its acoustic resonances, so the part that a piezoelectric strain adds is left out.", "The product n³r is largest for about the same light and field as r."]}, "run_times": {"this_property": ["r²SCAN DFPT Raman tensors and χ⁽²⁾ with their ground state (8 atoms, 48 k-points, 180-point k-mesh for the density and further k-points of its own for the field's response): 37 s on 16 vCPUs (AMD EPYC).", "r²SCAN+rVV10 finite-difference Γ-point phonons with their ground state (8 atoms, 80 k-points): 39 s on 16 vCPUs (AMD EPYC).", "r²SCAN DFPT permittivity and Born charges with their ground state (8 atoms, 80 k-points, further k-points of its own for the field's response): 8 s on 16 vCPUs (AMD EPYC).", "Together these used 22 vCPU-minutes."]}}